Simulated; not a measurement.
{"material": "amorphous SiO₂/largely crystalline HfO₂ with an oxide layer of 50% Ba and 50% Th", "family": "dipole layers between amorphous silica and largely crystalline hafnia", "design": {"dopant": "Ba", "codopant": "Th", "share": 50}, "added_cations_1e14_per_cm2": {"Ba": 3.63, "Th": 3.63}, "method": "Learned potentials made this structure. NEP89 quenched the two films, and PET-MAD relaxed them, and then, with every mass set to 25 u, melted the middle of the stack at 5000 K, held it at 3200 K for 4.5 ps, cooled it to 1400 K in 9 ps and then to 100 K, and relaxed it. r²SCAN at 500 eV (PAW, Γ point, dipole correction) then relaxed it for up to 12 steps, towards 0.12 eV/Å. Atoms tagged 0 stayed where the potentials put them, and those tagged 2 moved as one body. The undoped stacks' and crystalline oxides' values were calculated beforehand in the DFT code, with the same PAW files. A threshold shift is the vacuum step of a blank, which is the same stack with a layer of HfO₂, less this stack's.", "check_against_measurements": "This method missed its check: for six elements, differences between mean shifts were 0.32 V off, where 0.25 was allowed and predicting no change gives 0.44. That supports a large change's direction, and not its size. The other quantities are unchecked. No measured shift was compared for Ba. No measured shift was compared for Th.", "limits": "There is no silicon channel, gate metal or fixed charge, and the layer was put at the interface by hand. The potentials have no explicit long-range electrostatics. PET-MAD's energies favour large dipoles more than r²SCAN's do, so it probably exaggerates differences between layers. The slab's free faces can set its gap. The melt's height is fixed by an assumed volume for each oxide, which the added thickness mostly repeats.", "note": "This is one small glass. Its step scatters from glass to glass by 0.6 to 1.2 V, depending on the layer, so only the mean of many is a prediction. A state's shares are as the DFT code divides it among the atoms, and another division would give other shares.", "zero_of_the_shifts": "The blank only adds HfO₂ to HfO₂, which should shift nothing, yet its vacuum step lies 0.26 ± 0.05 V from that of the stack with no layer, for an unknown cause. So the zero of these shifts is unsure by about that much, and those from the blank were mostly more negative than the measured ones.", "threshold_shift_of_all_cells_V": {"mean": -1.018, "standard_error": 0.074, "cells": 128, "mean_from_the_stack_with_no_layer": -0.753}, "r2SCAN": {"vacuum_step_hafnia_less_silica_eV": 0.172, "slab_gap_eV": 3.823, "highest_filled_state_shares": {"O": 0.95, "Si": 0.0, "Hf": 0.05, "Th": 0.0, "Ba": 0.0}, "lowest_empty_state_shares": {"O": 0.66, "Si": 0.2, "Hf": 0.02, "Th": 0.09, "Ba": 0.04}, "threshold_shift_V": -2.558, "largest_force_left_eV_per_angstrom": 0.147, "dopants": {"Ba": {"effective_coordination_number": 5.56, "oxygen_bond_angstrom": 2.717, "share_of_its_oxygens_on_Si": 0.55, "share_of_its_oxygens_on_Hf": 0.45}, "Th": {"effective_coordination_number": 5.65, "oxygen_bond_angstrom": 2.351, "share_of_its_oxygens_on_Si": 0.42, "share_of_its_oxygens_on_Hf": 0.53}}, "Si_O_Si_bridges": 40, "oxygens_on_one_Si": 16, "O_O_bonds": 0}, "structure_from_the_learned_potentials": {"cell_angstrom": [10.5, 10.5, 30.0], "elements": "O Si Si Si O O O Si O O O Si Si O Si O Si Si Si O Si O O Si O O O Si Si O O O O O Si O O Si O O Si O O O O Si O O Si O O O O Si O Si O O O Si Si O O Si O O O O O O O O Hf O O Hf O O O O Hf O O Hf Hf O Hf O O O Hf O Hf O O O O O Hf O Hf O O O Hf O O Hf O O Hf Hf O O Hf O O O O Hf Hf O O O O Hf O Hf O O Hf O O O Hf O O O Hf O Hf O O Hf O O O O O O Th Th Th O Ba O Ba O O O Ba O Th Ba", "tags": "11100011111001000110111001011001110001011000001100101011000001110010000121212211121221122211111221212111221211112122221122111122221211222222112111111111111111111111", "positions_angstrom": [[4.893, 2.457, 12.293], [5.69, 3.077, 11.002], [6.386, 7.419, 9.365], [1.159, 3.825, 6.158], [6.919, 7.622, 6.174], [6.469, 1.469, 6.395], [10.106, 4.222, 10.115], [10.285, 3.972, 11.756], [0.65, 8.039, 11.65], [6.702, 0.752, 13.211], [1.837, 9.786, 13.262], [8.874, 3.632, 6.483], [10.361, 4.846, 8.659], [5.506, 1.629, 16.644], [3.841, 4.795, 5.962], [1.033, 4.197, 7.745], [7.846, 0.888, 7.072], [8.046, 0.97, 10.187], [4.199, 9.466, 10.316], [4.77, 3.497, 5.563], [6.373, 5.83, 11.948], [9.674, 1.135, 10.077], [5.895, 9.798, 15.643], [8.081, 8.376, 7.057], [1.217, 0.791, 8.395], [9.136, 3.158, 12.567], [1.856, 8.238, 7.575], [4.776, 0.446, 15.76], [0.334, 0.107, 9.543], [8.982, 2.022, 6.777], [10.392, 9.069, 9.027], [6.555, 4.292, 11.513], [5.415, 8.476, 10.06], [9.181, 9.97, 13.474], [2.26, 1.358, 7.292], [3.602, 4.779, 7.561], [3.718, 9.927, 8.785], [10.264, 2.115, 15.968], [2.317, 4.683, 5.369], [6.838, 2.029, 10.528], [5.152, 0.923, 12.765], [7.567, 8.204, 8.617], [1.594, 2.268, 6.143], [10.159, 4.002, 5.532], [4.715, 6.122, 5.64], [6.066, 3.047, 6.446], [4.912, 6.261, 12.334], [7.879, 10.2, 11.172], [0.318, 7.854, 8.051], [0.245, 6.421, 8.824], [3.05, 8.627, 11.094], [8.157, 9.908, 6.516], [1.318, 10.499, 10.806], [4.162, 3.597, 8.503], [1.313, 3.533, 11.948], [7.706, 10.036, 12.801], [7.372, 3.883, 5.922], [3.384, 2.216, 8.104], [7.768, 0.681, 8.658], [3.17, 9.232, 7.409], [5.41, 7.195, 6.65], [4.417, 3.662, 10.102], [7.045, 6.605, 10.62], [1.677, 9.266, 11.773], [5.585, 6.609, 8.165], [2.811, 0.039, 6.516], [4.672, 0.064, 11.452], [9.612, 7.793, 6.93], [8.996, 4.578, 7.806], [4.389, 8.449, 6.718], [5.712, 3.369, 8.018], [7.088, 8.577, 13.039], [4.126, 10.46, 24.202], [1.547, 5.107, 20.931], [5.598, 10.461, 22.817], [2.863, 10.489, 20.448], [2.833, 8.718, 24.574], [8.118, 6.96, 22.623], [8.546, 5.293, 19.028], [6.834, 8.661, 20.99], [0.204, 5.193, 19.562], [8.121, 3.46, 22.624], [0.208, 2.082, 17.512], [4.126, 3.461, 24.205], [6.71, 5.214, 23.108], [2.356, 5.44, 14.586], [0.132, 8.712, 19.577], [5.593, 6.962, 22.815], [0.027, 1.71, 24.625], [0.026, 8.712, 24.627], [7.466, 5.857, 17.317], [9.061, 5.646, 16.132], [7.813, 3.528, 20.322], [1.527, 8.932, 20.994], [9.784, 0.079, 20.314], [2.872, 10.462, 22.616], [5.274, 8.71, 24.63], [6.267, 6.614, 19.1], [9.378, 3.46, 24.205], [1.076, 7.71, 18.17], [1.459, 5.215, 23.103], [6.919, 1.708, 20.91], [1.641, 1.64, 20.805], [1.214, 4.957, 17.94], [1.463, 1.713, 23.102], [0.342, 6.964, 22.812], [3.789, 9.088, 19.272], [6.713, 1.711, 23.11], [8.553, 8.729, 19.124], [1.482, 10.362, 18.812], [0.398, 9.533, 14.726], [7.878, 6.951, 20.439], [5.598, 3.462, 22.818], [6.987, 5.18, 21.077], [1.462, 8.713, 23.1], [0.347, 10.462, 22.811], [0.024, 5.212, 24.628], [5.271, 5.212, 24.631], [10.136, 5.47, 12.448], [2.544, 9.001, 17.457], [9.376, 6.962, 24.204], [8.124, 10.455, 22.624], [6.317, 3.548, 18.963], [6.284, 10.09, 18.682], [4.207, 1.433, 19.718], [7.8, 10.365, 20.34], [2.87, 3.463, 22.621], [9.38, 10.459, 24.204], [8.084, 5.214, 24.578], [8.087, 1.713, 24.579], [0.205, 1.574, 19.402], [2.83, 5.217, 24.574], [0.032, 3.597, 15.281], [9.837, 3.314, 20.048], [6.711, 8.711, 23.108], [2.866, 6.971, 22.618], [0.345, 3.464, 22.812], [2.834, 1.714, 24.573], [4.123, 6.963, 24.203], [5.274, 1.711, 24.63], [5.453, 8.244, 18.406], [0.649, 1.054, 15.12], [8.084, 8.711, 24.581], [5.832, 1.667, 18.627], [4.341, 0.832, 14.179], [6.619, 4.81, 15.902], [8.64, 1.91, 15.756], [4.087, 7.717, 17.101], [10.176, 7.592, 14.369], [7.436, 5.915, 13.197], [9.143, 7.441, 12.474], [7.903, 10.183, 16.809], [8.321, 4.03, 14.53], [6.973, 7.771, 16.903], [2.32, 2.728, 14.026], [9.856, 9.602, 16.497], [5.267, 7.306, 14.736], [8.036, 1.261, 18.681], [9.925, 6.959, 20.356], [3.423, 0.07, 16.515], [3.869, 4.21, 20.43], [1.779, 8.405, 15.706], [0.91, 6.107, 15.989], [2.4, 5.938, 11.998]]}, "structure_after_r2SCAN": {"cell_angstrom": [10.5, 10.5, 30.0], "elements": "O Si Si Si O O O Si O O O Si Si O Si O Si Si Si O Si O O Si O O O Si Si O O O O O Si O O Si O O Si O O O O Si O O Si O O O O Si O Si O O O Si Si O O Si O O O O O O O O Hf O O Hf O O O O Hf O O Hf Hf O Hf O O O Hf O Hf O O O O O Hf O Hf O O O Hf O O Hf O O Hf Hf O O Hf O O O O Hf Hf O O O O Hf O Hf O O Hf O O O Hf O O O Hf O Hf O O Hf O O O O O O Th Th Th O Ba O Ba O O O Ba O Th Ba", "tags": "11100011111001000110111001011001110001011000001100101011000001110010000121212211121221122211111221212111221211112122221122111122221211222222112111111111111111111111", "positions_angstrom": [[4.844, 2.352, 12.264], [5.646, 2.994, 10.994], [6.388, 7.404, 9.356], [1.159, 3.825, 6.158], [6.919, 7.622, 6.174], [6.469, 1.469, 6.395], [10.131, 4.277, 10.13], [10.222, 3.748, 11.721], [0.553, 7.841, 11.496], [6.636, 0.619, 13.136], [1.816, 9.46, 13.169], [8.874, 3.632, 6.483], [10.361, 4.846, 8.659], [5.531, 1.214, 16.557], [3.841, 4.795, 5.962], [1.033, 4.197, 7.745], [7.846, 0.888, 7.072], [8.08, 1.004, 10.184], [4.153, 9.379, 10.286], [4.77, 3.497, 5.563], [6.298, 5.746, 11.86], [9.699, 1.205, 9.987], [5.794, 9.487, 15.344], [8.081, 8.376, 7.057], [1.217, 0.791, 8.395], [9.031, 2.808, 12.274], [1.856, 8.238, 7.575], [4.713, 0.142, 15.629], [0.321, 0.11, 9.531], [8.982, 2.022, 6.777], [10.392, 9.069, 9.027], [6.536, 4.188, 11.517], [5.428, 8.456, 10.06], [9.031, 9.807, 13.611], [2.26, 1.358, 7.292], [3.602, 4.779, 7.561], [3.718, 9.927, 8.785], [10.272, 1.914, 15.783], [2.317, 4.683, 5.369], [6.765, 1.946, 10.49], [5.082, 0.804, 12.722], [7.567, 8.204, 8.617], [1.594, 2.268, 6.143], [10.159, 4.002, 5.532], [4.715, 6.122, 5.64], [6.066, 3.047, 6.446], [4.808, 6.161, 12.113], [8.02, 10.224, 11.161], [0.318, 7.854, 8.051], [0.245, 6.421, 8.824], [2.968, 8.472, 10.921], [8.157, 9.908, 6.516], [1.233, 10.393, 10.829], [4.162, 3.597, 8.503], [1.256, 3.355, 11.906], [7.677, 9.925, 12.733], [7.372, 3.883, 5.922], [3.384, 2.216, 8.104], [7.768, 0.681, 8.658], [3.17, 9.232, 7.409], [5.41, 7.195, 6.65], [4.392, 3.646, 10.104], [7.027, 6.485, 10.541], [1.6, 9.057, 11.66], [5.585, 6.609, 8.165], [2.811, 0.039, 6.516], [4.559, -0.038, 11.436], [9.612, 7.793, 6.93], [8.996, 4.578, 7.806], [4.389, 8.449, 6.718], [5.712, 3.369, 8.018], [7.054, 8.452, 12.76], [3.961, 9.927, 23.91], [1.402, 4.564, 20.639], [5.433, 9.928, 22.525], [2.631, 10.066, 20.235], [2.668, 8.184, 24.282], [7.954, 6.426, 22.331], [8.402, 4.76, 18.737], [6.646, 8.128, 20.666], [0.082, 4.591, 19.258], [7.957, 2.927, 22.332], [0.27, 1.86, 17.308], [3.961, 2.927, 23.913], [6.545, 4.68, 22.817], [2.405, 5.296, 14.384], [0.028, 8.148, 19.304], [5.428, 6.428, 22.523], [-0.138, 1.177, 24.333], [-0.138, 8.178, 24.336], [7.394, 5.561, 17.06], [8.997, 5.42, 15.876], [7.687, 3.036, 20.051], [1.434, 8.367, 20.696], [9.721, -0.603, 20.136], [2.708, 9.928, 22.325], [5.109, 8.176, 24.338], [6.177, 6.123, 18.809], [9.213, 2.927, 23.914], [1.065, 7.283, 17.858], [1.295, 4.682, 22.811], [6.764, 1.143, 20.542], [1.311, 1.082, 20.596], [1.128, 4.593, 17.642], [1.298, 1.179, 22.81], [0.177, 6.43, 22.52], [3.81, 8.823, 19.092], [6.548, 1.177, 22.818], [8.428, 8.097, 18.926], [1.344, 9.891, 18.56], [0.417, 9.336, 14.682], [7.796, 6.42, 20.175], [5.433, 2.928, 22.526], [6.826, 4.668, 20.789], [1.297, 8.18, 22.809], [0.182, 9.929, 22.52], [-0.14, 4.679, 24.336], [5.106, 4.679, 24.339], [9.936, 5.129, 12.632], [2.547, 8.633, 17.325], [9.211, 6.428, 23.913], [7.959, 9.921, 22.333], [6.153, 3.008, 18.759], [6.317, 9.761, 18.431], [3.877, 1.145, 19.565], [7.768, 9.806, 20.086], [2.706, 2.93, 22.329], [9.216, 9.925, 23.912], [7.92, 4.68, 24.287], [7.922, 1.18, 24.288], [-0.07, 1.0, 19.065], [2.666, 4.684, 24.282], [0.01, 3.387, 15.072], [9.686, 2.78, 19.798], [6.547, 8.178, 22.816], [2.702, 6.437, 22.327], [0.181, 2.93, 22.521], [2.67, 1.18, 24.282], [3.958, 6.43, 23.911], [5.11, 1.177, 24.339], [5.48, 7.874, 18.285], [0.663, 0.866, 14.92], [7.92, 8.177, 24.289], [5.531, 1.177, 18.616], [4.253, 0.694, 14.111], [6.566, 4.496, 15.668], [8.648, 1.701, 15.583], [4.064, 7.319, 17.028], [10.153, 7.433, 14.268], [7.29, 5.853, 13.153], [9.072, 7.246, 12.455], [7.824, 10.017, 16.482], [8.309, 3.83, 14.294], [6.861, 7.481, 16.689], [2.372, 2.656, 14.01], [9.826, 9.385, 16.417], [5.019, 7.036, 14.627], [8.365, 0.714, 18.477], [9.854, 6.358, 20.042], [3.384, -0.25, 16.409], [3.801, 4.019, 20.197], [1.81, 8.143, 15.528], [0.856, 5.879, 15.792], [2.326, 5.742, 11.817]]}, "run_times": ["melt and quench of 2 cells with the learned potential PET-MAD, 64 runs (164 atoms): 2,105 to 6,146 s each on 4 vCPUs (AMD EPYC, Intel Xeon).", "r²SCAN relaxation, 128 runs (164 atoms): 163 to 2,644 s each on 16 vCPUs (AMD EPYC, Intel Xeon).", "HSE06 single point, 4 runs (164 atoms): 470 to 730 s each on 16 vCPUs (AMD EPYC, Intel Xeon)."]}